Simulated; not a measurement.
{"material": "amorphous SiO₂/largely crystalline HfO₂ with an oxide layer of Eu", "family": "dipole layers between amorphous silica and largely crystalline hafnia", "design": {"dopant": "Eu", "codopant": null, "share": 50}, "added_cations_1e14_per_cm2": {"Eu": 7.26}, "method": "Learned potentials made this structure. NEP89 quenched the two films, and PET-MAD relaxed them, and then, with every mass set to 25 u, melted the middle of the stack at 5000 K, held it at 3200 K for 4.5 ps, cooled it to 1400 K in 9 ps and then to 100 K, and relaxed it. r²SCAN in VASP at 420 eV (PAW, Γ point, dipole correction) then relaxed it for up to 12 steps, towards 0.12 eV/Å. Atoms tagged 0 stayed where the potentials put them, and those tagged 2 moved as one body. A threshold shift is the vacuum step of a blank, which is the same stack with a layer of HfO₂, less this stack's. The learned potential is poor for open 4f shells, so it melted Y in place of Eu, and only the DFT relaxation tells the two apart. There Eu is trivalent, with its 4f electrons held in the core, so their levels are left out of the gap. Our DFT code has no PAW file of Eu, Gd or Yb with 4f in the core, so VASP calculated these cells. The undoped ones are our DFT code's.", "check_against_measurements": "This method missed its check: for six elements, differences between mean shifts were 0.32 V off, where 0.25 was allowed and predicting no change gives 0.44. That supports a large change's direction, and not its size. The other quantities are unchecked. No measured shift was compared for Eu.", "limits": "There is no silicon channel, gate metal or fixed charge, and the layer was put at the interface by hand. The potentials have no explicit long-range electrostatics. PET-MAD's energies favour large dipoles more than r²SCAN's do, so it probably exaggerates differences between layers. The slab's free faces can set its gap. The melt's height is fixed by an assumed volume for each oxide, which the added thickness mostly repeats.", "note": "This is one small glass. Its step scatters from glass to glass by 0.6 to 1.2 V, depending on the layer, so only the mean of many is a prediction. A state's shares are of its weight inside VASP's PAW spheres, and another division would give other shares.", "zero_of_the_shifts": "The blank only adds HfO₂ to HfO₂, which should shift nothing, yet its vacuum step lies 0.26 ± 0.05 V from that of the stack with no layer, for an unknown cause. So the zero of these shifts is unsure by about that much, and those from the blank were mostly more negative than the measured ones.", "threshold_shift_of_all_cells_V": {"mean": -0.406, "standard_error": 0.071, "cells": 128, "mean_from_the_stack_with_no_layer": -0.141}, "r2SCAN": {"vacuum_step_hafnia_less_silica_eV": -0.502, "slab_gap_eV": 3.605, "highest_filled_state_shares": {"Si": 0.0, "O": 0.89, "Hf": 0.07, "Eu": 0.04}, "lowest_empty_state_shares": {"Si": 0.0, "O": 0.14, "Hf": 0.83, "Eu": 0.03}, "threshold_shift_V": -1.415, "largest_force_left_eV_per_angstrom": 0.228, "dopants": {"Eu": {"effective_coordination_number": 5.26, "oxygen_bond_angstrom": 2.316, "share_of_its_oxygens_on_Si": 0.47, "share_of_its_oxygens_on_Hf": 0.66}}, "Si_O_Si_bridges": 39, "oxygens_on_one_Si": 17, "O_O_bonds": 0}, "structure_from_the_learned_potentials": {"cell_angstrom": [10.5, 10.5, 29.0], "elements": "Si Si O O Si O Si O O O O O Si O O O Si O O O O Si O O Si O O O O O Si O O O O O O Si O O Si O O O Si O O O O O O Si O Si O O O Si O Si Si O Si Si Si Si Si O Si O Si O O O O Hf O Hf O O Hf O O Hf Hf Hf O Hf Hf O Hf O O O O O O O O Hf Hf O O O Hf Hf O Hf O O O O O Hf O O Hf Hf O O O Hf O O O O O Hf O O O Hf Hf O O O O Hf Hf Hf O O O O O Eu O O Eu O O Eu O Eu O Eu Eu O O Eu O O O Eu", "tags": "11101100101010010100111100111001100011101110011100100000011110100000011022212222111112112111122221212221221222112112221111211121112221221121212111111111111111111111", "positions_angstrom": [[9.448, 8.851, 11.049], [7.475, 6.171, 10.131], [8.894, 7.499, 10.086], [8.092, 8.083, 7.667], [0.16, 2.639, 8.995], [0.931, 6.786, 16.421], [3.524, 4.917, 7.692], [3.116, 3.634, 6.748], [3.034, 0.83, 10.41], [4.098, 6.416, 5.2], [1.218, 2.41, 12.298], [0.769, 2.7, 5.771], [9.78, 8.939, 13.8], [2.774, 8.664, 6.17], [2.64, 6.227, 7.333], [7.709, 1.83, 9.559], [5.498, 5.743, 5.832], [0.269, 3.821, 10.119], [1.29, 6.825, 5.244], [4.812, 10.078, 5.764], [4.899, 9.408, 10.327], [3.382, 5.406, 10.723], [7.638, 5.267, 11.378], [3.093, 1.713, 15.075], [6.309, 0.128, 5.958], [5.06, 5.32, 7.339], [3.254, 10.456, 13.212], [3.57, 7.012, 10.409], [3.431, 4.629, 9.297], [6.863, 2.955, 7.402], [2.055, 2.389, 6.727], [5.198, 1.526, 9.258], [0.6, 8.073, 14.226], [10.346, 6.828, 7.586], [1.585, 2.335, 8.286], [8.13, 5.674, 8.68], [0.473, 9.1, 10.785], [8.713, 1.279, 10.688], [5.615, 0.701, 14.726], [6.619, 6.899, 5.776], [0.843, 3.86, 11.652], [10.188, 1.369, 9.913], [4.572, 5.075, 11.81], [3.594, 10.123, 8.199], [2.75, 7.057, 5.939], [6.186, 7.1, 9.981], [5.192, 7.558, 12.361], [8.61, 2.192, 12.007], [6.418, 1.572, 5.199], [9.166, 7.465, 5.345], [6.122, 5.583, 14.036], [3.431, 10.082, 6.593], [10.021, 4.987, 5.834], [7.791, 7.989, 6.059], [2.642, 0.963, 6.229], [6.151, 4.342, 5.225], [6.517, 0.387, 7.544], [4.938, 7.86, 10.768], [9.116, 8.204, 12.496], [4.213, 0.241, 9.564], [4.022, 0.476, 14.513], [9.66, 3.036, 7.754], [4.9, 6.092, 13.068], [9.029, 7.041, 8.506], [10.364, 6.546, 5.975], [6.956, 3.012, 5.768], [6.589, 1.735, 8.429], [8.534, 3.008, 5.372], [9.867, 3.431, 6.18], [10.334, 4.511, 12.782], [4.699, 8.72, 16.48], [7.341, 9.453, 5.506], [5.858, 7.429, 23.795], [8.25, 9.178, 21.787], [3.05, 0.428, 23.742], [0.482, 6.452, 18.273], [5.529, 2.179, 21.984], [9.667, 0.425, 22.273], [5.857, 0.429, 23.795], [3.001, 9.18, 21.785], [7.933, 7.103, 15.871], [3.606, 7.528, 16.65], [8.741, 0.003, 17.474], [3.147, 1.915, 19.608], [8.594, 3.918, 16.602], [7.002, 9.178, 23.372], [1.148, 3.762, 15.419], [0.225, 0.839, 17.975], [4.416, 7.429, 22.268], [9.346, 3.945, 20.269], [1.171, 9.083, 20.04], [1.92, 5.104, 18.425], [4.417, 0.436, 20.196], [5.529, 5.678, 21.983], [3.0, 2.18, 21.786], [0.608, 0.425, 23.798], [3.0, 5.682, 21.786], [2.035, 4.994, 11.551], [8.298, 3.93, 23.747], [2.65, 2.961, 16.505], [1.754, 5.676, 23.373], [5.858, 3.93, 23.796], [0.278, 9.177, 21.985], [5.256, 9.499, 17.739], [7.003, 5.678, 23.373], [1.753, 2.176, 23.373], [6.971, 2.656, 17.056], [7.002, 2.178, 23.373], [0.608, 3.927, 23.801], [3.049, 3.928, 23.741], [9.857, 7.614, 20.028], [4.453, 7.528, 20.202], [8.25, 2.18, 21.788], [5.584, 9.239, 19.693], [9.028, 5.514, 15.041], [3.05, 7.429, 23.744], [9.666, 7.426, 22.273], [4.417, 3.93, 22.269], [4.043, 3.867, 20.021], [4.244, 4.107, 16.163], [1.893, 0.298, 19.442], [3.394, 5.838, 19.57], [0.278, 5.677, 21.986], [4.78, 5.682, 18.1], [1.95, 7.355, 19.55], [1.684, 2.349, 18.166], [0.277, 2.177, 21.988], [5.478, 3.762, 17.99], [9.525, 2.478, 17.72], [6.873, 5.302, 16.654], [0.61, 7.426, 23.798], [1.755, 9.175, 23.372], [9.666, 3.926, 22.274], [0.533, 9.07, 18.073], [8.299, 7.429, 23.748], [8.299, 0.427, 23.746], [7.132, 0.029, 19.611], [8.582, 9.166, 19.042], [4.417, 0.43, 22.27], [4.863, 5.958, 15.915], [5.528, 9.179, 21.982], [9.856, 0.152, 19.995], [8.25, 5.681, 21.788], [3.731, 9.726, 15.623], [10.294, 10.448, 13.462], [8.168, 2.21, 19.569], [8.611, 8.824, 14.936], [8.494, 10.155, 10.851], [1.656, 0.2, 11.756], [8.722, 2.629, 14.929], [3.683, 6.174, 14.18], [0.784, 5.765, 14.499], [7.072, 7.88, 19.577], [8.171, 4.096, 13.081], [8.643, 7.656, 17.53], [7.454, 0.855, 15.879], [1.607, 8.858, 16.068], [0.817, 0.546, 16.103], [9.426, 5.213, 17.912], [0.31, 1.93, 14.338], [4.218, 2.204, 17.926], [6.799, 3.926, 19.43], [5.956, 7.875, 15.796], [8.001, 5.734, 19.602]]}, "structure_after_r2SCAN": {"cell_angstrom": [10.5, 10.5, 29.0], "elements": "Si Si O O Si O Si O O O O O Si O O O Si O O O O Si O O Si O O O O O Si O O O O O O Si O O Si O O O Si O O O O O O Si O Si O O O Si O Si Si O Si Si Si Si Si O Si O Si O O O O Hf O Hf O O Hf O O Hf Hf Hf O Hf Hf O Hf O O O O O O O O Hf Hf O O O Hf Hf O Hf O O O O O Hf O O Hf Hf O O O Hf O O O O O Hf O O O Hf Hf O O O O Hf Hf Hf O O O O O Eu O O Eu O O Eu O Eu O Eu Eu O O Eu O O O Eu", "tags": "11101100101010010100111100111001100011101110011100100000011110100000011022212222111112112111122221212221221222112112221111211121112221221121212111111111111111111111", "positions_angstrom": [[9.405, 8.854, 11.029], [7.462, 6.153, 10.121], [8.883, 7.492, 10.086], [8.092, 8.083, 7.667], [0.16, 2.667, 8.991], [1.037, 6.829, 16.275], [3.524, 4.917, 7.692], [3.116, 3.634, 6.748], [3.118, 0.769, 10.491], [4.098, 6.416, 5.2], [1.249, 2.586, 12.224], [0.769, 2.7, 5.771], [9.792, 9.031, 13.777], [2.774, 8.664, 6.17], [2.64, 6.227, 7.333], [7.738, 1.825, 9.51], [5.498, 5.743, 5.832], [0.271, 3.907, 10.033], [1.29, 6.825, 5.244], [4.812, 10.078, 5.764], [5.0, 9.427, 10.264], [3.37, 5.488, 10.696], [7.56, 5.239, 11.356], [3.002, 1.982, 15.496], [6.309, 0.128, 5.958], [5.06, 5.32, 7.339], [2.856, 10.955, 13.581], [3.588, 7.077, 10.336], [3.424, 4.652, 9.298], [6.863, 2.955, 7.402], [2.055, 2.389, 6.727], [5.192, 1.546, 9.237], [0.664, 8.187, 14.078], [10.346, 6.828, 7.586], [1.585, 2.335, 8.286], [8.13, 5.674, 8.68], [0.422, 9.12, 10.719], [8.691, 1.283, 10.68], [5.543, 1.105, 14.765], [6.619, 6.899, 5.776], [0.809, 4.0, 11.574], [10.207, 1.412, 9.951], [4.517, 5.148, 11.816], [3.594, 10.123, 8.199], [2.75, 7.057, 5.939], [6.196, 7.105, 9.935], [5.178, 7.621, 12.317], [8.541, 2.192, 11.974], [6.418, 1.572, 5.199], [9.166, 7.465, 5.345], [6.097, 5.669, 14.022], [3.431, 10.082, 6.593], [10.021, 4.987, 5.834], [7.791, 7.989, 6.059], [2.642, 0.963, 6.229], [6.151, 4.342, 5.225], [6.517, 0.387, 7.544], [4.973, 7.885, 10.715], [9.084, 8.269, 12.498], [4.251, 0.234, 9.556], [3.943, 0.842, 14.76], [9.66, 3.036, 7.754], [4.876, 6.172, 13.064], [9.029, 7.041, 8.506], [10.364, 6.546, 5.975], [6.956, 3.012, 5.768], [6.589, 1.735, 8.429], [8.534, 3.008, 5.372], [9.867, 3.431, 6.18], [10.276, 4.672, 12.636], [4.885, 8.843, 16.45], [7.341, 9.453, 5.506], [5.965, 7.4, 23.753], [8.357, 9.149, 21.745], [3.157, 0.399, 23.7], [0.588, 6.602, 18.14], [5.636, 2.15, 21.942], [9.774, 0.396, 22.231], [5.964, 0.4, 23.753], [3.107, 9.151, 21.743], [8.078, 7.106, 15.888], [3.791, 7.65, 16.637], [8.863, 0.037, 17.56], [3.287, 1.901, 19.605], [8.911, 3.912, 16.52], [7.108, 9.149, 23.33], [1.088, 3.927, 15.536], [0.36, 0.802, 18.016], [4.523, 7.4, 22.226], [9.454, 3.903, 20.219], [1.338, 9.036, 20.029], [2.182, 5.179, 18.102], [4.544, 0.421, 20.164], [5.636, 5.649, 21.941], [3.107, 2.151, 21.744], [0.715, 0.396, 23.756], [3.107, 5.653, 21.744], [1.986, 5.161, 11.497], [8.405, 3.9, 23.705], [2.573, 3.472, 16.847], [1.86, 5.647, 23.331], [5.964, 3.901, 23.754], [0.385, 9.148, 21.943], [5.432, 9.59, 17.731], [7.11, 5.649, 23.331], [1.86, 2.147, 23.331], [7.228, 2.709, 16.992], [7.109, 2.148, 23.331], [0.715, 3.898, 23.759], [3.155, 3.899, 23.699], [9.953, 7.613, 20.015], [4.548, 7.518, 20.153], [8.356, 2.151, 21.746], [5.699, 9.231, 19.679], [9.133, 5.574, 14.996], [3.156, 7.4, 23.702], [9.772, 7.397, 22.231], [4.524, 3.9, 22.227], [4.036, 3.9, 20.071], [4.315, 4.252, 16.127], [2.084, 0.205, 19.324], [3.536, 5.828, 19.524], [0.384, 5.647, 21.944], [4.97, 5.716, 18.084], [1.996, 7.212, 19.588], [1.75, 2.388, 18.312], [0.384, 2.148, 21.946], [5.696, 3.806, 17.8], [9.753, 2.466, 17.623], [7.015, 5.355, 16.594], [0.716, 7.397, 23.756], [1.861, 9.146, 23.33], [9.772, 3.897, 22.232], [0.716, 8.904, 18.071], [8.406, 7.4, 23.706], [8.406, 0.398, 23.704], [7.261, -0.02, 19.67], [8.696, 9.136, 19.078], [4.524, 0.401, 22.228], [4.974, 6.066, 15.911], [5.635, 9.15, 21.94], [10.052, 0.073, 19.967], [8.356, 5.652, 21.746], [3.913, 9.881, 15.624], [10.228, 10.556, 13.442], [8.24, 2.17, 19.474], [8.685, 8.886, 14.965], [8.464, 10.162, 10.797], [1.526, 0.314, 11.705], [8.941, 2.624, 14.887], [3.665, 6.301, 14.178], [0.936, 5.87, 14.291], [7.166, 7.876, 19.501], [8.17, 4.087, 13.117], [8.857, 7.63, 17.532], [7.662, 0.865, 15.752], [1.784, 8.895, 15.946], [0.862, 0.419, 16.167], [9.656, 5.217, 17.857], [0.807, 1.893, 14.465], [4.308, 2.399, 17.954], [6.828, 3.895, 19.386], [6.132, 7.969, 15.785], [8.113, 5.712, 19.536]]}, "run_times": ["melt and quench of 2 cells with the learned potential PET-MAD, 64 runs (164 atoms): 2,331 to 5,099 s each on 4 vCPUs (AMD EPYC, Intel Xeon).", "r²SCAN relaxation in VASP, 128 runs (164 atoms): 930 to 4,250 s each on 16 vCPUs (AMD EPYC, Intel Xeon).", "HSE06 single point in VASP, 4 runs (164 atoms): 1,273 to 1,551 s each on 16 vCPUs (AMD EPYC)."]}